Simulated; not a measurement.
{"formula": "ThPb", "space_group": "I4_1/amd", "property": "plasma frequency and Fermi velocity", "method": {"name": "r²SCAN", "program": "The DFT code and BoltzTraP2 26.3.1", "known_error": "In our tests on 28 metals, its plasma frequencies missed the measured ones by 13% in the median and were mostly too high, most of all in the magnets Fe and FeSn, at 1.7 and 2.6 times the measured."}, "notes": ["BoltzTraP2 interpolated the bands from 2767 irreducible k-points. The sums over the Fermi surface are at 300 K, without spin–orbit coupling. The plasma frequency is Drude's, unscreened. All electrons are taken to have one mean free path λ, which isn't calculated. Correlations that make electrons heavier are left out.", "The remaining notes are on the crystal's structure and ground state.", "A real form can lie above another if it is made at high pressure or temperature. DFT can also misrank two forms, as r²SCAN puts rutile above anatase, and hcp Co above bcc."], "structure": {"origin_choice": 2, "cell": {"a": 4.682, "c": 11.233}, "sites": [["Th", "4a", 0, 0.75, 0.125], ["Pb", "4b", 0, 0.25, 0.375]], "relaxed_in": "r²SCAN", "starting_structure": "a calculated one from the Materials Project"}, "values": {"plasma_frequency_eV": 4.41, "rms_fermi_velocity_1e5_m_per_s": 5.14, "resistivity_times_mean_free_path_1e-16_ohm_m2": 13.7, "lowest_plasma_frequency_eV": 4.31, "highest_plasma_frequency_eV": 4.62, "resistivity_times_mean_free_path_along_best_axis_1e-16_ohm_m2": 13.5, "resistivity_times_mean_free_path_along_worst_axis_1e-16_ohm_m2": 13.8}, "ground_state": {"method": "r²SCAN", "program": "dft", "energy_above_hull_meV_per_atom": 131, "magnetic_order": "none"}, "notes_on_the_results": {"notes": ["The plasma frequency is 4.31 eV in the ab plane and 4.62 along c, with a root mean square of 4.41. On their own k-mesh, these sums have 0.87 states per eV and atom at the Fermi level.", "The resistivity times λ is 13.8 × 10⁻¹⁶ Ω m² in the ab plane and 13.5 along c, with a harmonic mean of 13.7.", "The remaining notes are on the crystal's structure and ground state.", "The crystal lies 131 meV per atom above another structure of this formula, one built by analogy with a form of ThGe, in space group Fm-3m."]}, "run_times": {"this_property": ["r²SCAN single point with band energies, 7 runs (4 atoms, 400 k-points): from 11 s (bands at 66 k-points) to 23 s (bands at 399 k-points) on 4 vCPUs (AMD EPYC), summing to 2.1 min.", "r²SCAN single point with band energies, 2 runs (4 atoms, 400 k-points): 15 s (bands at 990 k-points) and 28 s (bands at 2,767 k-points) on 16 vCPUs (AMD EPYC).", "BoltzTraP2, band interpolation and Boltzmann transport, 5 runs (4 atoms, 6 bands): from 7 s (66 irreducible k-points) to 52 s (2,767 irreducible k-points) on 4 vCPUs (Intel Xeon), summing to 86 s.", "Together these used 26 vCPU-minutes."]}}